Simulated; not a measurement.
{"formula": "C6H3OP", "space_group": "Pnma", "property": "spin–orbit splittings at the band edges", "method": {"name": "r²SCAN with spin–orbit coupling", "program": "dft", "known_error": "In our tests on 11 semiconductors with no atom heavier than tellurium, r²SCAN's split-off energies were typically 5% under the measured ones (in Carrier and Wei, arXiv:cond-mat/0403409), while its gaps are usually too narrow, and its spin splittings have had only one test against measurement (Sakano et al., arXiv:1205.3005)."}, "notes": ["The bands, and so the gap, were made self-consistent with spin–orbit coupling, with no atom moved.", "The crystal has an inversion, which with time reversal keeps every level twofold, so no band's spins are split.", "The remaining notes are on the crystal's structure and ground state.", "In a crystal of molecules, the gap in r²SCAN+rVV10 was typically 35 to 45% narrower than by G₀W₀ in our tests."], "structure": {"cell": {"a": 6.759, "b": 9.63, "c": 9.12}, "sites": [["C", "4c", 0.1338, 0.25, 0.4749], ["C", "4c", 0.3086, 0.25, 0.5016], ["C", "8d", 0.11, 0.1078, 0.859], ["C", "8d", 0.1605, 0.0114, 0.783], ["H", "4c", -0.0216, 0.25, 0.4496], ["H", "8d", 0.2082, 0.5748, 0.7169], ["P", "4c", 0.0621, 0.25, 0.9698], ["O", "4c", 0.1815, 0.25, 0.1071]], "relaxed_in": "r²SCAN+rVV10", "starting_structure": "a measured one from the Crystallography Open Database"}, "values": {"r²SCAN_gap_without_the_coupling_eV": 3.84, "r²SCAN_gap_with_the_coupling_eV": 3.84, "valence_top_at": "Γ", "conduction_bottom_at": "Γ", "valence_spin_splitting_meV": 0, "valence_spin_splitting_coefficient_α_eV_Å": 0, "conduction_spin_splitting_meV": 0, "conduction_spin_splitting_coefficient_α_eV_Å": 0}, "ground_state": {"method": "r²SCAN+rVV10", "program": "dft", "energy_above_hull_meV_per_atom": 800, "magnetic_order": "none"}, "notes_on_the_results": {"notes": ["Without the coupling, neither edge is a threefold level that lies clear of the other bands, so no split-off energy is given.", "The remaining notes are on the crystal's structure and ground state.", "Its volume ends 5% smaller than in the measured structure from which it began. The calculation leaves out thermal and zero-point expansion."]}, "run_times": {"this_property": ["r²SCAN single point (44 atoms, 16 k-points): 15 s on 4 vCPUs (AMD EPYC).", "r²SCAN single point (44 atoms, 72 k-points): 9 s on 16 vCPUs (AMD EPYC).", "r²SCAN single point with band energies, 2 runs (44 atoms, 16 k-points): 8 s (bands at 9 k-points) and 10 s (bands at 39 k-points) on 16 vCPUs (AMD EPYC).", "r²SCAN+SOC single point with band energies (44 atoms, 16 k-points, with a search for the band edges over many further k-points): 19 s on 16 vCPUs (AMD EPYC).", "Together these used 13 vCPU-minutes."]}}